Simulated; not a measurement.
{"formula": "Sr2Ag2NpS5", "space_group": "C2/m", "property": "Mössbauer parameters", "of": {"nucleus": "237Np"}, "method": {"name": "r²SCAN", "program": "dft", "known_error": "In our tests its isomer shifts missed 6 measured ones by 6 mm/s on average, of a range of 92."}, "notes": ["The parameters are for atoms at rest. They are calculated with harder PAW data than usual. Velocities are for the γ ray of 59.54 keV. The coupling is eQVzz, for the ground level's tabulated quadrupole moment Q of +3886 mb (Stone, IAEA, INDC(NDS)-0833, 2021).", "The isomer shift is against NpAl₂, from the density at the nucleus by a straight line that is fitted to the measured shifts of 6 sites. So few sites, of which only one is in a metal, make the known error itself unsure. The one of Np(VI) was missed by 16 mm/s when it was left out of the fit. We haven't compared this nucleus's calculated couplings with measured ones.", "Spin–orbit coupling is left out, which can move the gradients at and beside Np. In our tests it moved some heavy elements' by next to nothing, and Bi's in Bi₂Se₃ by over half.", "The gradients are those of the magnetic state, whose order, uneven filling of the orbitals or slight distortion can give a site a gradient or an asymmetry that the structure's symmetry forbids.", "The remaining notes are on the crystal's structure and ground state.", "A partly filled 5f shell has several states in r²SCAN, and a calculation can end in one that is up to 0.1 eV per atom above the lowest, with another gap and another ranking of the magnetic orders.", "The ground state's moments on neptunium are the spins alone, without the orbital moments that spin–orbit coupling brings. The real moments on neptunium, and their order, may be quite different, or they may vanish.", "r²SCAN puts the filled 5f levels of neptunium too high and the empty ones too low, so the real gap may be much wider than r²SCAN's.", "r²SCAN can choose the wrong magnetic order, or give one to a crystal that really has none."], "caution": "The crystal's structure or ground state is in some doubt; see the notes after the results.", "structure": {"cell": {"a": 13.59, "b": 4.064, "c": 9.982, "beta": 120.72}, "sites": [["Ag", "4i", 0.407, 0, 0.6629], ["Sr", "4i", 0.1616, 0, 0.7298], ["Np", "2a", 0, 0, 0], ["S", "2d", 0, 0.5, 0.5], ["S", "4i", 0.1808, 0, 0.2871], ["S", "4i", 0.3901, 0, 0.063]], "relaxed_in": "r²SCAN", "starting_structure": "a calculated one, made by putting other elements into a structure from the Materials Project or the Crystallography Open Database and relaxing it with the learned potential PET-OMat"}, "values": {"sites": {"Np": {"isomer_shift_mm_per_s": 0, "quadrupole_coupling_mm_per_s": null}}}, "ground_state": {"method": "r²SCAN", "program": "dft", "energy_above_hull_meV_per_atom": 0, "magnetic_order": "antiferromagnetic", "kind_of_order_is_decided_in_this_method": false}, "notes_on_the_results": {"notes": ["At Np the calculation gives a quadrupole coupling eQVzz of −28.26 mm/s, from Vzz = −14.4 at 20° to its shortest bond (to S) and η = 0.94, with Vzz in 10²¹ V/m².", "No quadrupole coupling is given as a value, since the f shell may be partly filled, and this calculation can't be relied on for which of its orbitals are filled.", "No hyperfine field is given, since at Np it usually comes mostly from the 5f electrons' orbital moment, which needs spin–orbit coupling.", "The remaining notes are on the crystal's structure and ground state.", "The magnetic order is undecided, since the lowest states are too close to rank with confidence.", "The gap depends on the order: in r²SCAN and on the same k-points, another state, with a net moment of 3.0 μB per formula unit, has a gap that is 0.08 eV narrower."]}, "run_times": {"this_property": ["r²SCAN single point with electric field gradients (20 atoms, 96 k-points, spin-polarised, 800 eV cutoff): 3.9 min on 16 vCPUs (Intel Xeon)."]}}